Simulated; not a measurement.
{"material": "Hf0.5Zr0.5O2 with Ba on 3.12% of the cation sites and compensating vacancies on 1.56% of the O sites, as a (111) film at +2% biaxial strain", "series": ["Hf0.5Zr0.5O2 with 1 X on cation sites and 1 anion vacancy, in a cell of 32 formula units, as a (111) film at +2% strain: the element X changes", "Hf0.5Zr0.5O2 with 1 Ba on cation sites and 1 anion vacancy, in a cell of 32 formula units, as a (111) film: the strain changes", "Fluorite oxides with 1 Ba on cation sites and 1 anion vacancy, in a cell of 32 formula units, as a (111) film at +2% strain: the host changes", "Hf0.5Zr0.5O2 with n Ba on cation sites and n anion vacancies, in a cell of 32 formula units, as a (111) film at +2% strain: the number n changes"], "method": "Plane-wave PAW DFT in our DFT code, with static nuclei, in a neutral periodic cell of 32 formula units, Zr16Hf15BaO63. Structures were searched with the learned potential PET-MAD, which also proposed the steps, and relaxed on r²SCAN+rVV10's forces at the k-point (¼, ¼, ¼). Values in r²SCAN, PBEsol and LDA are each relaxed again in that functional, on its own lattice, and HSE06's are single points on the r²SCAN+rVV10 structures. Energies, gaps and charges are taken on four k-points that include Γ, after a search for lower electronic states, which also tries spin in the main method, and in the others if the gap is narrow. A gap is between the last filled and the first empty level there, a defect's included. The smooth cutoff is centred at 570 eV, or 510 eV in HSE06. The film is a bulk cell with no surfaces, whose plane is held at this strain from the same composition's stress-free polar phase (positive is tensile). It can stretch and shear out of that plane. The polar phase's long axis is a, its polar and spacer layers alternate along b, and its polar axis is c. Space groups are those of the pure oxides. The starting state was tested for a plateau by relaxing its atoms further, towards 0.001 eV/Å, and then its cell if they moved, and any fall of over 0.5 meV per formula unit was kept. The reversed states and any minimum on a route weren't tested so. The cations are in one fixed quasi-random arrangement. Coordinations are Hoppe's effective ones, with their weighted bond lengths. The dopants' and vacancies' sites aren't searched again in the reversed state, so it can differ in energy. Uniform reversal is a climbing elastic band on which the rows of anions along c are held in step, as is the ions' net shift along a and b. The atoms are otherwise free. A barrier is its top over the starting state. That top wasn't tested for a second unstable direction, so a lower way may lie beside it. The polarisation is half the charge that a reversal moves along c, by Berry phases. Those phases, and the images' and the reversed state's energies, are at (¼, ¼, ¼). The steepest slope is the field along c at which the band's own path would run downhill throughout. Nothing is relaxed in a field, so it only estimates the intrinsic coercive field. Real films switch by nuclei and moving walls, at lower fields. The free path holds no atoms, and its barrier depends on the cell's size. It was searched with PET-MAD, on which its way between the saddles rests. The other methods have only the saddle that is highest in the main one.", "known_errors": ["The checks against measurements give mean differences, for r²SCAN+rVV10 unless another method is named. Our marks were set beforehand. A value's is in brackets, and changes between compositions or stresses have to be within 50% of their size, with 80% going the right way.", "The polarisation by the tetragonal route, against spontaneous ones inferred from Y-doped HfO2 films: 12% off on 3 values (mark 20%). This met our marks.", "That polarisation, against √3 times the remanent one of (111) HfO2 films with Ce, Y or Zr: 2.1 times as large on 5 values (mark 20%); the changes are 46% off; 2 of 2 go the right way. This missed our marks. A remanent value counts only the part of a film that is polar and switches.", "The steepest slope of a uniform reversal's energy against its polarisation, on the route where it's least, against the coercive fields along c of (111) HfO2 films with Ce, Y or Zr: 7.7 times as large on 5 values (mark 50%). This missed our marks. Films switch by nuclei and moving walls.", "Barriers have no measured values. Other dopants weren't checked, nor the effects of vacancies or strain.", "VASP's r²SCAN+rVV10 differs by 4% on 22 barriers (of 74 meV per formula unit on average).", "In undoped crystals, on 24 barriers (of 106 meV per formula unit on average), the differences from the RPA are 5% for r²SCAN+rVV10, 7% for r²SCAN, 5% for PBEsol, 9% for LDA and 12% for HSE06.", "The free path is searched twice, the second time harder, and the lower sound one is kept. ", "Our DFT code warns that the Berry phases' mesh is coarse, but 2×2×4 k-points changed 15 polarisations by 0.3% at most.", "Another quasi-random arrangement of the dopants changed 48 uniform barriers by 11% on average, and 37 meV per formula unit at most."], "doubts": ["Some of these results are doubtful; see the notes after them."], "starting_state": {"r²SCAN+rVV10": {"a_b_c_A": [5.318, 5.086, 5.121], "angles_deg": [91.4, 91.4, 91.3], "volume_per_cation_site_A3": 34.6, "by_element": {"Ba": {"coordination": 7.0, "bond_A": 2.611, "bader_charge_e": 1.54}, "Hf": {"coordination": 6.6, "bond_A": 2.138, "bader_charge_e": 2.73}, "Zr": {"coordination": 6.5, "bond_A": 2.15, "bader_charge_e": 2.68}, "O": {"coordination": 3.3, "bond_A": 2.145, "bader_charge_e": -1.36}}, "mean_anion_shifts_from_fluorite_A": {"tetragonal_along_a": 0.362, "polar_along_c": 0.267, "antipolar_along_c": 0.268}, "mean_stress_in_the_plane_GPa": 6.1}, "gap_eV": {"r²SCAN+rVV10": 4.28, "HSE06": 5.37}}, "uniform_reversal": {"by the tetragonal structure": {"motion": "The threefold oxygens go back through their fluorite sites, and the same layers end polar.", "no_band_to_a_reversed_state": "In r²SCAN+rVV10 the reversed state relaxed to a structure nearer to the tetragonal phase. It ended 0.33 Å rms from the pure tetragonal phase, with 2 atoms over 0.7 Å from its sites, and 49% of the way to the polar phase.", "r²SCAN+rVV10": {"tetragonal_minimum": "a distorted one, in which only 59% of the Hf and Zr that could have eight bonds keep them", "anions'_mean_travel_against_the_cations_A": 0.288, "effective_charge_of_an_anion_over_that_travel_e": -1.96, "images": {"charge_switched_uC_per_cm2": [0.0, 6.6, 13.9, 21.1, 27.9, 41.0, 51.5], "energy_meV_per_formula_unit": [0.0, 7.9, 24.0, 35.0, 37.7, 32.4, 26.8], "largest_force_left_eV_per_A": 0.05}}, "top": {"r²SCAN+rVV10": {"a_b_c_A": [5.258, 5.105, 5.123], "angles_deg": [91.2, 92.1, 91.8], "volume_per_cation_site_A3": 34.32, "by_element": {"Ba": {"coordination": 7.4, "bond_A": 2.607, "bader_charge_e": 1.54}, "Hf": {"coordination": 6.2, "bond_A": 2.122, "bader_charge_e": 2.73}, "Zr": {"coordination": 6.3, "bond_A": 2.142, "bader_charge_e": 2.69}, "O": {"coordination": 3.1, "bond_A": 2.135, "bader_charge_e": -1.36}}, "mean_anion_shifts_from_fluorite_A": {"tetragonal_along_a": 0.31, "polar_along_c": 0.105, "antipolar_along_c": 0.092}, "mean_stress_in_the_plane_GPa": 2.8}, "gap_eV": {"r²SCAN+rVV10": 4.43, "HSE06": 5.56}}}, "with the layers changing roles": {"motion": "The spacer layers turn polar as the polar ones turn into spacers. Halfway is the Pbcn structure, or the tetragonal one where the antipolar shift vanishes.", "barrier_meV_per_formula_unit": {"r²SCAN+rVV10": 70.1, "r²SCAN": 47.5, "PBEsol": 67.9, "HSE06": 38.2}, "HSE06_along_the_band": {"about": "The r²SCAN+rVV10 top is image 7, where the start is 0. HSE06 was run on each inner image whose r²SCAN+rVV10 energy over the start is positive and exceeds 80% of HSE06's at that top, and its highest counts as its top. Its own path wasn't relaxed.", "energy_by_image_meV_per_formula_unit": {"2": 15.8, "3": 24.0, "4": 26.4, "5": 27.3, "6": 29.4, "7": 35.2, "8": 38.2, "9": 37.4, "10": 29.1}}, "another_way": "In r²SCAN+rVV10 this band keeps an antipolar shift halfway, as the Pbcn structure does. A second band to the same state, begun by the tetragonal structure, has a barrier of 51.4 meV per formula unit. So this route's other values aren't for the lowest way to that state. It's also under the other routes' barriers to reversal.", "polarisation_uC_per_cm2": {"r²SCAN+rVV10": 44.7, "r²SCAN": 42.1, "PBEsol": 45.4, "LDA": 48.2}, "steepest_slope_as_a_field_there_and_back_MV_per_cm": {"r²SCAN+rVV10": [11.9, 11.4], "r²SCAN": [9.2, 8.9], "PBEsol": [11.7, 11.5]}, "reversed_state's_energy_meV_per_formula_unit": {"r²SCAN+rVV10": 17.3, "r²SCAN": 15.4, "PBEsol": 16.0, "LDA": 17.9}, "no_field": "In LDA the band takes another way, or is too irregular for one.", "antipolar_shift_near_halfway_A": {"r²SCAN+rVV10": 0.3, "r²SCAN": 0.33, "PBEsol": 0.3, "LDA": 0.03}, "r²SCAN+rVV10": {"polarisation_normal_to_the_film_uC_per_cm2": 25.4, "anions'_mean_travel_against_the_cations_A": 0.503, "effective_charge_of_an_anion_over_that_travel_e": -1.95, "images": {"charge_switched_uC_per_cm2": [0.0, 7.2, 15.3, 23.8, 31.4, 38.5, 45.7, 54.1, 59.6, 66.3, 74.1, 82.1, 89.4], "energy_meV_per_formula_unit": [0.0, 9.1, 29.4, 46.9, 57.0, 63.3, 67.6, 70.1, 68.5, 60.6, 44.1, 25.4, 17.3], "largest_force_left_eV_per_A": 0.06}}, "top": {"r²SCAN+rVV10": {"a_b_c_A": [5.494, 5.057, 5.185], "angles_deg": [91.0, 88.8, 89.6], "volume_per_cation_site_A3": 36.0, "by_element": {"Ba": {"coordination": 6.4, "bond_A": 2.588, "bader_charge_e": 1.55}, "Hf": {"coordination": 5.8, "bond_A": 2.089, "bader_charge_e": 2.73}, "Zr": {"coordination": 5.7, "bond_A": 2.106, "bader_charge_e": 2.69}, "O": {"coordination": 2.9, "bond_A": 2.1, "bader_charge_e": -1.36}}, "mean_anion_shifts_from_fluorite_A": {"tetragonal_along_a": 0.46, "polar_along_c": -0.038, "antipolar_along_c": 0.293}, "mean_stress_in_the_plane_GPa": 2.5}, "gap_eV": {"r²SCAN+rVV10": 4.37, "HSE06": 5.45}}}, "across the cation planes": {"motion": "The threefold oxygens go on through a plane of cations, by the Pbcm structure. That moves charge the opposite way to the other two routes.", "barrier_meV_per_formula_unit": {"r²SCAN+rVV10": 154.0, "r²SCAN": 164.6, "PBEsol": 154.4, "LDA": 155.5, "HSE06": 181.3}, "polarisation_uC_per_cm2": {"r²SCAN+rVV10": 68.0, "r²SCAN": 70.0, "PBEsol": 67.9, "LDA": 67.1}, "steepest_slope_as_a_field_there_and_back_MV_per_cm": {"r²SCAN+rVV10": [16.4, 15.3], "r²SCAN": [17.0, 15.7], "PBEsol": [17.2, 15.7], "LDA": [17.6, 16.5]}, "reversed_state's_energy_meV_per_formula_unit": {"r²SCAN+rVV10": 3.1, "r²SCAN": 2.1, "PBEsol": 2.3, "LDA": 3.0}, "r²SCAN+rVV10": {"polarisation_normal_to_the_film_uC_per_cm2": 38.7, "anions'_mean_travel_against_the_cations_A": 0.73, "effective_charge_of_an_anion_over_that_travel_e": -2.04, "images": {"charge_switched_uC_per_cm2": [0.0, 7.9, 18.6, 32.3, 48.9, 67.9, 85.2, 101.5, 115.9, 127.5, 136.0], "energy_meV_per_formula_unit": [0.0, 8.6, 39.3, 87.1, 132.9, 153.4, 135.8, 92.4, 45.1, 12.7, 3.1], "largest_force_left_eV_per_A": 0.04}}, "top": {"r²SCAN+rVV10": {"a_b_c_A": [5.355, 5.024, 5.068], "angles_deg": [92.8, 91.6, 91.5], "volume_per_cation_site_A3": 34.02, "by_element": {"Ba": {"coordination": 7.2, "bond_A": 2.639, "bader_charge_e": 1.53}, "Hf": {"coordination": 6.0, "bond_A": 2.122, "bader_charge_e": 2.71}, "Zr": {"coordination": 5.9, "bond_A": 2.132, "bader_charge_e": 2.67}, "O": {"coordination": 3.0, "bond_A": 2.118, "bader_charge_e": -1.35}}, "mean_anion_shifts_from_fluorite_A": {"tetragonal_along_a": 0.356, "polar_along_c": 0.627, "antipolar_along_c": 0.623}, "mean_stress_in_the_plane_GPa": 6.9}, "gap_eV": {"r²SCAN+rVV10": 4.07, "HSE06": 5.09}}}}, "easiest_uniform_route": {"r²SCAN+rVV10": "with the layers changing roles", "r²SCAN": "with the layers changing roles", "PBEsol": "with the layers changing roles", "HSE06": "with the layers changing roles", "note": "r²SCAN+rVV10 counts the second band with the layers changing roles. The other methods have only the first bands."}, "lowest_free_path_found": {"search": "PET-MAD relaxed 8 paths, towards 2 reversed states. The one that was kept, by its r²SCAN+rVV10 top, began as the route with the layers changing roles, taken as a moving front. It has 1 high summit in PET-MAD, of which r²SCAN+rVV10 refined 1. No path began from the second, lower band with the layers changing roles, which might have led to a lower one.", "barrier_meV_per_formula_unit": {"HSE06": 23.1}, "r²SCAN+rVV10": {"barrier_eV_per_cell": 0.82, "barrier_over_the_lowest_uniform_one": 0.5, "rows_of_oxygen_at_the_top": {"under a fifth of the way": 5, "on their way": 9, "over four fifths of the way": 2}}, "top": {"r²SCAN+rVV10": {"a_b_c_A": [5.258, 5.112, 5.117], "angles_deg": [91.2, 92.2, 91.7], "volume_per_cation_site_A3": 34.34, "by_element": {"Ba": {"coordination": 8.0, "bond_A": 2.636, "bader_charge_e": 1.54}, "Hf": {"coordination": 6.3, "bond_A": 2.124, "bader_charge_e": 2.73}, "Zr": {"coordination": 6.4, "bond_A": 2.143, "bader_charge_e": 2.69}, "O": {"coordination": 3.2, "bond_A": 2.137, "bader_charge_e": -1.36}}, "mean_anion_shifts_from_fluorite_A": {"tetragonal_along_a": 0.295, "polar_along_c": 0.099, "antipolar_along_c": 0.071}, "mean_stress_in_the_plane_GPa": 3.0}, "gap_eV": {"r²SCAN+rVV10": 4.49, "HSE06": 5.62}}}, "changes": {"from": "Hf0.5Zr0.5O2 with Ba on 3.12% of the cation sites and compensating vacancies on 1.56% of the O sites, as a (111) film at 0% biaxial strain", "the barrier to uniform reversal with the layers changing roles, in meV per formula unit": "Not compared, as the two cases' bands pass by different structures halfway.", "the barrier to uniform reversal across the cation planes, in meV per formula unit": {"r²SCAN+rVV10": 10.5, "r²SCAN": 10.3, "PBEsol": 9.5, "LDA": 12.1, "HSE06": 11.2, "methods_agree_on_the_sign": "yes"}, "the barrier on the lowest free path found, in meV per formula unit": {"methods_agree_on_the_sign": "yes among these, but there is no value in r²SCAN, PBEsol and LDA", "note": "The two paths lead to different reversed states, by different routes, which the methods can rank differently."}, "the polarisation that reverses across the cation planes, in μC/cm²": {"r²SCAN+rVV10": 4.1, "r²SCAN": 4.5, "PBEsol": 3.8, "LDA": 3.3, "methods_agree_on_the_sign": "yes"}}, "r²SCAN+rVV10_structure_at_the_top_with_the_layers_changing_roles": {"cell_A": [[10.986, -0.176, -0.018], [0.231, 10.111, -0.018], [0.231, -0.176, 10.367]], "fractional_positions": {"Ba": "0.9865 0.9720 0.9905", "Hf": "0.0323 0.0036 0.5220; 0.9745 0.2604 0.7700; 0.0306 0.4906 0.5114; 0.9762 0.7568 0.2747; 0.2815 0.2559 0.5158; 0.2743 0.7620 0.5253; 0.4771 0.2414 0.2626; 0.4784 0.2560 0.7727; 0.5213 0.4904 0.0279; 0.5228 0.4924 0.5252; 0.4787 0.7459 0.2680; 0.7265 0.0110 0.7676; 0.7674 0.2643 0.0311; 0.7774 0.2550 0.5246; 0.7543 0.7451 0.0392", "Zr": "0.9814 0.2462 0.2602; 0.0169 0.5001 0.0292; 0.9969 0.7278 0.7373; 0.2227 0.0002 0.2589; 0.2343 0.0131 0.7635; 0.2644 0.2540 0.0244; 0.2331 0.5095 0.2615; 0.2276 0.5002 0.7746; 0.2736 0.7578 0.0207; 0.5262 0.9936 0.0216; 0.5212 0.9940 0.5258; 0.4855 0.7396 0.7622; 0.7266 0.0087 0.2692; 0.7297 0.5018 0.2827; 0.7322 0.5094 0.7777; 0.7676 0.7654 0.5331", "O": "0.1606 0.1245 0.1200; 0.0706 0.1069 0.3586; 0.1811 0.1119 0.5946; 0.0869 0.1260 0.8338; 0.0922 0.3823 0.1690; 0.1763 0.3892 0.4197; 0.0868 0.3843 0.6674; 0.1612 0.3841 0.9190; 0.1713 0.6103 0.1076; 0.0732 0.6125 0.3611; 0.1555 0.6293 0.6263; 0.0747 0.6158 0.8710; 0.1026 0.8593 0.1763; 0.1743 0.8884 0.4225; 0.0969 0.8818 0.6666; 0.1896 0.8821 0.9048; 0.4154 0.1344 0.1082; 0.3258 0.1415 0.3569; 0.4234 0.1435 0.6153; 0.3307 0.1465 0.8655; 0.3441 0.3708 0.1686; 0.4255 0.3641 0.4185; 0.3397 0.3751 0.6684; 0.4120 0.3771 0.9184; 0.4132 0.6288 0.1211; 0.3218 0.6474 0.3653; 0.4113 0.6330 0.6113; 0.3300 0.6407 0.8604; 0.3506 0.8766 0.1643; 0.4229 0.8637 0.4199; 0.3554 0.8804 0.6625; 0.4371 0.8580 0.9176; 0.6617 0.1166 0.1156; 0.5697 0.1049 0.3617; 0.6726 0.1151 0.6084; 0.5740 0.1075 0.8579; 0.5962 0.3673 0.1645; 0.6706 0.3844 0.4276; 0.5876 0.3841 0.6742; 0.6622 0.3838 0.9166; 0.6610 0.6054 0.1250; 0.5705 0.6076 0.3680; 0.6607 0.6218 0.6262; 0.5826 0.6191 0.8810; 0.5968 0.8632 0.1598; 0.6709 0.8861 0.4195; 0.6030 0.8755 0.6673; 0.7002 0.9001 0.9295; 0.9004 0.1536 0.1179; 0.8232 0.1459 0.3619; 0.9238 0.1448 0.6095; 0.8261 0.1479 0.8632; 0.8449 0.3925 0.1648; 0.9185 0.3704 0.4178; 0.8342 0.3757 0.6723; 0.9078 0.3811 0.9189; 0.9155 0.6512 0.1123; 0.8185 0.6505 0.3676; 0.9115 0.6256 0.6050; 0.8313 0.6624 0.8681; 0.8359 0.8714 0.1737; 0.9208 0.8700 0.4325; 0.8508 0.8715 0.6897"}}, "notes_on_the_results": {"doubts": ["In LDA the band with the layers changing roles settled on another way than in r²SCAN+rVV10, so its top (47.9 meV per formula unit) isn't counted as this route's barrier.", "r²SCAN+rVV10 found no saddle near the free path's top, which was only relaxed across PET-MAD's path, and wasn't relaxed in other functionals.", "The free path's top lies at 1.70 eV a cell in PET-MAD and 0.81 in r²SCAN+rVV10, where an atom has moved 1.00 Å from the path. So the search is a poor guide here, and it wasn't tested that this saddle still joins the two states."]}, "run_times": ["tighter r²SCAN+rVV10 relaxations of the phases in our DFT code, 6 runs (95 atoms): 60 to 114 s each on 8 vCPUs (AMD EPYC 9755, Intel Xeon).", "one route's r²SCAN+rVV10 relaxations and elastic bands in our DFT code, with starts and steps from PET-MAD, 4 runs (95 atoms): 582 to 1,110 s each on 8 vCPUs (AMD EPYC 9755).", "a search for paths with PET-MAD, and its r²SCAN+rVV10 saddles in our DFT code, 2 runs (95 atoms): 950 to 1,118 s each on 16 vCPUs (AMD EPYC 9755, Intel Xeon 6975P-C).", "r²SCAN+rVV10 single points in our DFT code, with a search for lower electronic states and Bader charges (95 atoms): 1,851 s on 8 vCPUs (AMD EPYC 9755).", "the phases, bands and saddle relaxed again in r²SCAN, in our DFT code, with steps from PET-MAD (95 atoms): 1,379 s on 8 vCPUs (AMD EPYC 9755).", "tighter r²SCAN relaxations of the phases in our DFT code (95 atoms): 381 s on 8 vCPUs (AMD EPYC 9755).", "r²SCAN single points in our DFT code, with a search for lower electronic states (95 atoms): 676 s on 8 vCPUs (AMD EPYC 9755).", "the phases, bands and saddle relaxed again in PBEsol, in our DFT code, with steps from PET-MAD (95 atoms): 1,113 s on 8 vCPUs (AMD EPYC 9755).", "tighter PBEsol relaxations of the phases in our DFT code (95 atoms): 273 s on 8 vCPUs (AMD EPYC 9755).", "PBEsol single points in our DFT code, with a search for lower electronic states (95 atoms): 191 s on 8 vCPUs (AMD EPYC 9755).", "the phases, bands and saddle relaxed again in LDA, in our DFT code, with steps from PET-MAD (95 atoms): 1,914 s on 8 vCPUs (AMD EPYC 9755).", "tighter LDA relaxations of the phases in our DFT code (95 atoms): 268 s on 8 vCPUs (AMD EPYC 9755).", "LDA single points in our DFT code, with a search for lower electronic states (95 atoms): 150 s on 8 vCPUs (AMD EPYC 9755).", "HSE06 single points in our DFT code, with a search for lower electronic states, 2 runs (95 atoms): 75 to 87 s each on one H100.", "r²SCAN+rVV10 single points in our DFT code, with a search for lower electronic states and Berry phases (95 atoms): 1,964 s on 8 vCPUs (AMD EPYC 9755).", "r²SCAN single points in our DFT code, with a search for lower electronic states and Berry phases (95 atoms): 1,783 s on 8 vCPUs (AMD EPYC 9755).", "PBEsol single points in our DFT code, with a search for lower electronic states and Berry phases (95 atoms): 448 s on 8 vCPUs (AMD EPYC 9755).", "LDA single points in our DFT code, with a search for lower electronic states and Berry phases (95 atoms): 393 s on 8 vCPUs (AMD EPYC 9755).", "r²SCAN+rVV10 single points in our DFT code, with a search for lower electronic states (95 atoms): 241 s on 8 vCPUs (AMD EPYC 9755)."]}